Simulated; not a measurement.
{"formula": "Cu2InAlSe4", "space_group": "I-4", "property": "point defect", "of": {"defect": "Se vacancy"}, "method": {"name": "HSE06 supercell at one k-point, with the atoms held where r²SCAN left them after a search in PBEsol, and corrected for its size", "program": "VASP 6.6.1, with our DFT code for the band gap and the permittivities, and pydefect 0.10.1 for the correction", "known_error": "Seven anion vacancies' levels were 0.5 eV from measured ones on average."}, "notes": ["Charges from +2 to −2 were calculated, in a supercell of 48 atoms whose images lie 10.7 Å apart. There, at one mean-value k-point, away from Γ, VASP relaxed 14 defect structures with PBEsol, and then, with r²SCAN, the best at each charge that the defect held. A relaxation stops, often at its first step in the second functional, once it is predicted to gain under 4 meV more in the first or 8 meV in the second, and that gain is counted. One that runs out of steps may have up to 50 meV left. The size correction (after Kumagai and Oba) uses a static permittivity of 10.8 to 11.3 by axis.", "Only the nearest neighbours are listed, so longer bonds may be left out.", "The remaining notes are on the crystal's structure and ground state.", "r²SCAN puts Cu's and Ag's filled d levels too high, so such a compound's gap is typically 0.6 to 1.1 eV too narrow, and can close."], "caution": "Some of these results are doubtful; see the notes after them.", "structure": {"cell": {"a": 5.697, "c": 11.364}, "sites": [["Cu", "2a", 0, 0, 0], ["Cu", "2c", 0, 0.5, 0.25], ["In", "2b", 0, 0, 0.5], ["Al", "2d", 0, 0.5, 0.75], ["Se", "8g", 0.2337, 0.2368, 0.8681]], "relaxed_in": "r²SCAN", "starting_structure": "a calculated one from the Materials Project"}, "values": {"host_band_gap_eV": 1.47, "stable_charges": [2, 0], "transition_levels": [{"charges": "+2/0", "above_valence_band_eV": 0.24, "below_conduction_band_eV": 1.22}]}, "ground_state": {"method": "r²SCAN", "program": "our DFT code", "energy_above_hull_meV_per_atom": 4, "magnetic_order": "none"}, "notes_on_the_results": {"notes": ["VASP then ran HSE06 on five of the defect's structures and on the perfect cell, with the atoms held. Those are the states that were stable in r²SCAN or might become so, and the hybrid hasn't tested any other charge. The valence-band top is the perfect cell's highest level, moved by r²SCAN's step from its k-point to the true top, and the gap of 1.5 eV is HSE06's by our DFT code.", "As the Fermi level rises through the gap, the defect's charge goes from +2 to 0. (+2/0) lies 0.24 eV above the valence-band top and 1.22 eV below the conduction-band bottom. It takes more than one electron at once (negative U), and there the charge +1 lies 0.92 eV higher. No negative state was found to be stable in the gap (though the crossing (0/−1) lies only 0.38 eV inside the conduction band).", "Counting from the valence-band top, the study from r²SCAN's energies, in the same gap, has (+2/0) at 0.26 eV.", "At a charge of +2, one In atom nearby moves 1.0 Å away from the site, and then has 3 Se at 2.54 to 2.59 Å and 1 Cu at 2.99 Å. At a charge of 0, its nearest Al (at first 2.41 Å away) moves about 0.15 Å inwards, its 2 nearest Cu (at first 2.43 Å away) move about 0.55 Å outwards, and its nearest In (at first 2.61 Å away) moves about 0.75 Å inwards.", "That near the valence-band top, and at so high a charge, (+2/0) may not lie in the gap at all, given the error of the correction for the cell's size."]}, "run_times": {"this_property": ["Our DFT code, r²SCAN single point (8 atoms, 4×4×4 k-mesh): 9 s on 4 vCPUs (Intel Xeon Platinum 8488C).", "Our DFT code, HSE06 single point (8 atoms, 75 k-points): 30 s on 16 vCPUs (Intel Xeon).", "Our DFT code, r²SCAN single point with band energies (8 atoms, 5×5×5 k-mesh, bands at 4 k-points): 11 s on 4 vCPUs (Intel Xeon 6975P-C).", "Our DFT code, r²SCAN DFPT Γ-point phonons, permittivity and Born charges with their ground state (8 atoms, 200 k-points, further k-points of its own for the field's response): 2.2 min on 16 vCPUs (AMD EPYC).", "pydefect, finite-size charge corrections, 18 runs: 2 to 3 s each on 4 vCPUs, summing to 39 s.", "Its runs, timed or not, include those on the perfect crystal, and the semilocal search for the defect's structures."]}}